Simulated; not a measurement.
{"formula": "C16H12MnN2O4", "space_group": "P-1", "property": "infrared spectrum", "method": {"name": "r²SCAN+rVV10, from the harmonic vibrations at Γ and the Born charges, with those charges from Berry phases, and with the electronic permittivity in HSE06", "program": "dft", "known_error": "In our tests of r²SCAN on 200 measured infrared and Raman lines of 41 crystals, half of the frequencies were within 1.6% and nine in ten within 7%, soft ones worst, but no intensity was compared with a measurement; none of those tests was on a magnet."}, "notes": ["In our tests HSE06's electronic permittivity was 5% below the measured one in MnO, and 7 to 25% below PBEsol+U's in four oxides.", "By symmetry, the optical modes are 51Ag, seen in Raman spectra alone; and 51Au, seen in infrared spectra alone.", "Only a few kinds of bond are examined in naming a mode's motion, so it may also stretch others.", "The lines are at their harmonic, transverse frequencies. Stability away from Γ wasn't calculated. Intensities are areas, averaged over directions and for a mole of the formula as it's written. A relative one has the largest as 100, and is null where symmetry forbids the line. Only the main shares of the kinetic energy are given.", "Harmonic stretches of bonds to H lie several per cent above the real ones.", "The remaining notes are on the crystal's structure and ground state.", "Without a U, the gap in r²SCAN+rVV10 of a compound with moments on an open d shell can be several times too narrow.", "r²SCAN+rVV10 can choose the wrong magnetic order, or give one to a crystal that really has none."], "values": {"infrared_active_lines": 51, "strongest_line_cm-1": 1551, "its_intensity_km_per_mol": 2606, "total_intensity_km_per_mol": 7356, "highest_polar_longitudinal_frequency_cm-1": 3201, "lines": [{"frequency_cm-1": 83, "symmetry": "Ag", "relative_intensity": null, "raman_active": true, "kinetic_energy": "C 75%", "motion": "shifts C₈H₆O₂N groups"}, {"frequency_cm-1": 97, "symmetry": "Ag", "relative_intensity": null, "raman_active": true, "kinetic_energy": "C 69%, O 18%", "motion": "shifts C₈H₆O₂N groups"}, {"frequency_cm-1": 105, "symmetry": "Au", "relative_intensity": 0, "raman_active": false, "kinetic_energy": "C 47%, O 28%, Mn 16%", "motion": "turns C₈H₆O₂N groups"}, {"frequency_cm-1": 108, "symmetry": "Ag", "relative_intensity": null, "raman_active": true, "kinetic_energy": "C 64%, O 15%", "motion": "turns C₈H₆O₂N groups"}, {"frequency_cm-1": 111, "symmetry": "Au", "relative_intensity": 0, "raman_active": false, "kinetic_energy": "C 68%", "motion": "bends C₈H₆O₂N groups"}, {"frequency_cm-1": 118, "symmetry": "Ag", "relative_intensity": null, "raman_active": true, "kinetic_energy": "C 57%, O 28%"}, {"frequency_cm-1": 125, "symmetry": "Au", "relative_intensity": 1, "raman_active": false, "kinetic_energy": "C 46%, O 24%"}, {"frequency_cm-1": 133, "symmetry": "Au", "relative_intensity": 0, "raman_active": false, "kinetic_energy": "C 50%, O 23%, Mn 18%", "motion": "bends C₈H₆O₂N groups"}, {"frequency_cm-1": 141, "symmetry": "Ag", "relative_intensity": null, "raman_active": true, "kinetic_energy": "C 60%, O 32%"}, {"frequency_cm-1": 146, "symmetry": "Au", "relative_intensity": 0, "raman_active": false, "kinetic_energy": "C 55%, N 18%", "motion": "turns C₈H₆O₂N groups"}, {"frequency_cm-1": 147, "symmetry": "Ag", "relative_intensity": null, "raman_active": true, "kinetic_energy": "C 60%, N 23%"}, {"frequency_cm-1": 168, "symmetry": "Au", "relative_intensity": 4, "raman_active": false, "kinetic_energy": "Mn 51%, O 20%, C 20%"}, {"frequency_cm-1": 173, "symmetry": "Ag", "relative_intensity": null, "raman_active": true, "kinetic_energy": "C 69%, O 16%", "motion": "bends C₈H₆O₂N groups"}, {"frequency_cm-1": 180, "symmetry": "Ag", "relative_intensity": null, "raman_active": true, "kinetic_energy": "C 52%, O 17%, H 16%", "motion": "bends C₈H₆O₂N groups"}, {"frequency_cm-1": 180, "symmetry": "Au", "relative_intensity": 5, "raman_active": false, "kinetic_energy": "Mn 63%, C 20%"}, {"frequency_cm-1": 197, "symmetry": "Ag", "relative_intensity": null, "raman_active": true, "kinetic_energy": "O 68%, C 21%", "motion": "bends C₈H₆O₂N groups"}, {"frequency_cm-1": 200, "symmetry": "Au", "relative_intensity": 2, "raman_active": false, "kinetic_energy": "O 55%, C 25%", "motion": "bends C₈H₆O₂N groups"}, {"frequency_cm-1": 206, "symmetry": "Au", "relative_intensity": 1, "raman_active": false, "kinetic_energy": "C 45%, O 18%, Mn 17%", "motion": "bends C₈H₆O₂N groups"}, {"frequency_cm-1": 250, "symmetry": "Ag", "relative_intensity": null, "raman_active": true, "kinetic_energy": "O 53%, C 34%", "motion": "bends C₈H₆O₂N groups"}, {"frequency_cm-1": 283, "symmetry": "Ag", "relative_intensity": null, "raman_active": true, "kinetic_energy": "O 65%, C 31%", "motion": "bends C₈H₆O₂N groups"}, {"frequency_cm-1": 289, "symmetry": "Au", "relative_intensity": 3, "raman_active": false, "kinetic_energy": "C 44%, O 29%", "motion": "bends C₈H₆O₂N groups"}, {"frequency_cm-1": 300, "symmetry": "Au", "relative_intensity": 8, "raman_active": false, "kinetic_energy": "O 51%, Mn 37%", "motion": "stretches Mn–O"}, {"frequency_cm-1": 311, "symmetry": "Ag", "relative_intensity": null, "raman_active": true, "kinetic_energy": "C 63%, H 19%, O 17%", "motion": "bends C₈H₆O₂N groups"}, {"frequency_cm-1": 315, "symmetry": "Au", "relative_intensity": 4, "raman_active": false, "kinetic_energy": "C 57%, O 22%, H 16%", "motion": "bends C₈H₆O₂N groups"}, {"frequency_cm-1": 370, "symmetry": "Au", "relative_intensity": 0, "raman_active": false, "kinetic_energy": "C 56%, O 21%", "motion": "bends C₈H₆O₂N groups"}, {"frequency_cm-1": 378, "symmetry": "Ag", "relative_intensity": null, "raman_active": true, "kinetic_energy": "C 54%, O 25%", "motion": "bends C₈H₆O₂N groups"}, {"frequency_cm-1": 414, "symmetry": "Au", "relative_intensity": 0, "raman_active": false, "kinetic_energy": "C 58%, H 25%, N 17%", "motion": "bends C₈H₆O₂N groups"}, {"frequency_cm-1": 416, "symmetry": "Ag", "relative_intensity": null, "raman_active": true, "kinetic_energy": "C 57%, H 24%, N 18%", "motion": "bends C₈H₆O₂N groups"}, {"frequency_cm-1": 490, "symmetry": "Au", "relative_intensity": 0, "raman_active": false, "kinetic_energy": "C 53%, H 20%", "motion": "bends C₈H₆O₂N groups"}, {"frequency_cm-1": 495, "symmetry": "Ag", "relative_intensity": null, "raman_active": true, "kinetic_energy": "C 54%, H 21%", "motion": "bends C₈H₆O₂N groups"}, {"frequency_cm-1": 561, "symmetry": "Ag", "relative_intensity": null, "raman_active": true, "kinetic_energy": "C 56%, O 26%", "motion": "bends C₈H₆O₂N groups"}, {"frequency_cm-1": 561, "symmetry": "Au", "relative_intensity": 2, "raman_active": false, "kinetic_energy": "C 55%, O 28%", "motion": "bends C₈H₆O₂N groups"}, {"frequency_cm-1": 604, "symmetry": "Ag", "relative_intensity": null, "raman_active": true, "kinetic_energy": "C 70%, O 17%", "motion": "bends C₈H₆O₂N groups"}, {"frequency_cm-1": 605, "symmetry": "Au", "relative_intensity": 2, "raman_active": false, "kinetic_energy": "C 69%, O 16%", "motion": "bends C₈H₆O₂N groups"}, {"frequency_cm-1": 652, "symmetry": "Au", "relative_intensity": 2, "raman_active": false, "kinetic_energy": "C 67%, N 24%", "motion": "bends C₈H₆O₂N groups"}, {"frequency_cm-1": 652, "symmetry": "Ag", "relative_intensity": null, "raman_active": true, "kinetic_energy": "C 67%, N 26%", "motion": "bends C₈H₆O₂N groups"}, {"frequency_cm-1": 720, "symmetry": "Au", "relative_intensity": 6, "raman_active": false, "kinetic_energy": "C 47%, H 35%, N 16%", "motion": "bends C₈H₆O₂N groups"}, {"frequency_cm-1": 722, "symmetry": "Ag", "relative_intensity": null, "raman_active": true, "kinetic_energy": "C 43%, H 40%, N 16%", "motion": "bends C₈H₆O₂N groups"}, {"frequency_cm-1": 730, "symmetry": "Au", "relative_intensity": 5, "raman_active": false, "kinetic_energy": "C 58%, O 30%", "motion": "bends C₈H₆O₂N groups"}, {"frequency_cm-1": 731, "symmetry": "Ag", "relative_intensity": null, "raman_active": true, "kinetic_energy": "C 57%, O 31%", "motion": "bends C₈H₆O₂N groups"}, {"frequency_cm-1": 746, "symmetry": "Ag", "relative_intensity": null, "raman_active": true, "kinetic_energy": "C 56%, O 23%, H 20%", "motion": "bends C₈H₆O₂N groups"}, {"frequency_cm-1": 749, "symmetry": "Au", "relative_intensity": 2, "raman_active": false, "kinetic_energy": "C 55%, H 22%, O 21%", "motion": "bends C₈H₆O₂N groups"}, {"frequency_cm-1": 831, "symmetry": "Ag", "relative_intensity": null, "raman_active": true, "kinetic_energy": "H 50%, C 44%", "motion": "bends C₈H₆O₂N groups"}, {"frequency_cm-1": 836, "symmetry": "Au", "relative_intensity": 4, "raman_active": false, "kinetic_energy": "H 53%, C 41%", "motion": "bends C₈H₆O₂N groups"}, {"frequency_cm-1": 873, "symmetry": "Ag", "relative_intensity": null, "raman_active": true, "kinetic_energy": "C 64%, H 16%"}, {"frequency_cm-1": 875, "symmetry": "Au", "relative_intensity": 0, "raman_active": false, "kinetic_energy": "C 65%"}, {"frequency_cm-1": 905, "symmetry": "Ag", "relative_intensity": null, "raman_active": true, "kinetic_energy": "C 54%, H 43%", "motion": "bends C₈H₆O₂N groups"}, {"frequency_cm-1": 908, "symmetry": "Au", "relative_intensity": 2, "raman_active": false, "kinetic_energy": "C 57%, H 40%", "motion": "bends C₈H₆O₂N groups"}, {"frequency_cm-1": 949, "symmetry": "Ag", "relative_intensity": null, "raman_active": true, "kinetic_energy": "H 67%, C 30%", "motion": "bends C₈H₆O₂N groups"}, {"frequency_cm-1": 950, "symmetry": "Au", "relative_intensity": 1, "raman_active": false, "kinetic_energy": "H 71%, C 28%", "motion": "bends C₈H₆O₂N groups"}, {"frequency_cm-1": 968, "symmetry": "Ag", "relative_intensity": null, "raman_active": true, "kinetic_energy": "H 63%, C 32%", "motion": "bends C₈H₆O₂N groups"}, {"frequency_cm-1": 970, "symmetry": "Au", "relative_intensity": 0, "raman_active": false, "kinetic_energy": "H 65%, C 32%", "motion": "bends C₈H₆O₂N groups"}, {"frequency_cm-1": 996, "symmetry": "Au", "relative_intensity": 3, "raman_active": false, "kinetic_energy": "C 49%, O 32%, H 19%", "motion": "stretches C–C"}, {"frequency_cm-1": 998, "symmetry": "Ag", "relative_intensity": null, "raman_active": true, "kinetic_energy": "C 50%, O 30%, H 20%", "motion": "stretches C–C"}, {"frequency_cm-1": 1014, "symmetry": "Au", "relative_intensity": 1, "raman_active": false, "kinetic_energy": "H 70%, C 28%", "motion": "bends C₈H₆O₂N groups"}, {"frequency_cm-1": 1015, "symmetry": "Au", "relative_intensity": 8, "raman_active": false, "kinetic_energy": "H 87%", "motion": "bends C₈H₆O₂N groups"}, {"frequency_cm-1": 1015, "symmetry": "Ag", "relative_intensity": null, "raman_active": true, "kinetic_energy": "H 68%, C 29%", "motion": "bends C₈H₆O₂N groups"}, {"frequency_cm-1": 1026, "symmetry": "Ag", "relative_intensity": null, "raman_active": true, "kinetic_energy": "H 88%", "motion": "bends C₈H₆O₂N groups"}, {"frequency_cm-1": 1048, "symmetry": "Au", "relative_intensity": 3, "raman_active": false, "kinetic_energy": "C 72%, H 17%", "motion": "bends C₈H₆O₂N groups"}, {"frequency_cm-1": 1052, "symmetry": "Ag", "relative_intensity": null, "raman_active": true, "kinetic_energy": "C 68%, H 21%", "motion": "bends C₈H₆O₂N groups"}, {"frequency_cm-1": 1073, "symmetry": "Ag", "relative_intensity": null, "raman_active": true, "kinetic_energy": "C 54%, H 34%"}, {"frequency_cm-1": 1075, "symmetry": "Au", "relative_intensity": 1, "raman_active": false, "kinetic_energy": "C 52%, H 36%"}, {"frequency_cm-1": 1133, "symmetry": "Ag", "relative_intensity": null, "raman_active": true, "kinetic_energy": "H 67%, C 28%", "motion": "bends C₈H₆O₂N groups"}, {"frequency_cm-1": 1143, "symmetry": "Au", "relative_intensity": 2, "raman_active": false, "kinetic_energy": "H 65%, C 30%", "motion": "bends C₈H₆O₂N groups"}, {"frequency_cm-1": 1214, "symmetry": "Au", "relative_intensity": 0, "raman_active": false, "kinetic_energy": "H 69%, C 28%", "motion": "bends C₈H₆O₂N groups"}, {"frequency_cm-1": 1214, "symmetry": "Ag", "relative_intensity": null, "raman_active": true, "kinetic_energy": "H 71%, C 27%", "motion": "bends C₈H₆O₂N groups"}, {"frequency_cm-1": 1233, "symmetry": "Au", "relative_intensity": 2, "raman_active": false, "kinetic_energy": "H 74%, C 25%", "motion": "bends C₈H₆O₂N groups"}, {"frequency_cm-1": 1239, "symmetry": "Ag", "relative_intensity": null, "raman_active": true, "kinetic_energy": "H 73%, C 26%", "motion": "bends C₈H₆O₂N groups"}, {"frequency_cm-1": 1280, "symmetry": "Ag", "relative_intensity": null, "raman_active": true, "kinetic_energy": "C 50%, H 41%"}, {"frequency_cm-1": 1282, "symmetry": "Au", "relative_intensity": 5, "raman_active": false, "kinetic_energy": "C 47%, H 44%"}, {"frequency_cm-1": 1305, "symmetry": "Au", "relative_intensity": 2, "raman_active": false, "kinetic_energy": "H 51%, C 45%"}, {"frequency_cm-1": 1306, "symmetry": "Ag", "relative_intensity": null, "raman_active": true, "kinetic_energy": "H 58%, C 41%", "motion": "bends C₈H₆O₂N groups"}, {"frequency_cm-1": 1313, "symmetry": "Au", "relative_intensity": 0, "raman_active": false, "kinetic_energy": "C 62%, N 26%", "motion": "stretches C–N antisymmetrically"}, {"frequency_cm-1": 1316, "symmetry": "Ag", "relative_intensity": null, "raman_active": true, "kinetic_energy": "C 65%, N 29%", "motion": "stretches C–N antisymmetrically"}, {"frequency_cm-1": 1354, "symmetry": "Ag", "relative_intensity": null, "raman_active": true, "kinetic_energy": "H 68%, C 29%", "motion": "bends C₈H₆O₂N groups"}, {"frequency_cm-1": 1358, "symmetry": "Au", "relative_intensity": 2, "raman_active": false, "kinetic_energy": "H 71%, C 28%", "motion": "bends C₈H₆O₂N groups"}, {"frequency_cm-1": 1378, "symmetry": "Au", "relative_intensity": 55, "raman_active": false, "kinetic_energy": "C 59%, O 30%", "motion": "stretches C–O symmetrically"}, {"frequency_cm-1": 1388, "symmetry": "Ag", "relative_intensity": null, "raman_active": true, "kinetic_energy": "C 59%, O 28%", "motion": "stretches C–O symmetrically"}, {"frequency_cm-1": 1449, "symmetry": "Au", "relative_intensity": 10, "raman_active": false, "kinetic_energy": "C 43%, H 38%, N 18%"}, {"frequency_cm-1": 1452, "symmetry": "Ag", "relative_intensity": null, "raman_active": true, "kinetic_energy": "C 44%, H 38%, N 17%"}, {"frequency_cm-1": 1506, "symmetry": "Ag", "relative_intensity": null, "raman_active": true, "kinetic_energy": "C 56%, H 39%"}, {"frequency_cm-1": 1509, "symmetry": "Au", "relative_intensity": 4, "raman_active": false, "kinetic_energy": "C 55%, H 41%"}, {"frequency_cm-1": 1537, "symmetry": "Ag", "relative_intensity": null, "raman_active": true, "kinetic_energy": "C 72%, O 23%", "motion": "stretches C–O antisymmetrically"}, {"frequency_cm-1": 1551, "symmetry": "Au", "relative_intensity": 100, "raman_active": false, "kinetic_energy": "C 72%, O 25%", "motion": "stretches C–O antisymmetrically"}, {"frequency_cm-1": 1598, "symmetry": "Au", "relative_intensity": 0, "raman_active": false, "kinetic_energy": "C 78%, H 16%", "motion": "stretches C–C"}, {"frequency_cm-1": 1599, "symmetry": "Ag", "relative_intensity": null, "raman_active": true, "kinetic_energy": "C 78%, H 15%", "motion": "stretches C–C"}, {"frequency_cm-1": 1620, "symmetry": "Au", "relative_intensity": 3, "raman_active": false, "kinetic_energy": "C 83%", "motion": "stretches C–C antisymmetrically"}, {"frequency_cm-1": 1622, "symmetry": "Ag", "relative_intensity": null, "raman_active": true, "kinetic_energy": "C 83%", "motion": "stretches C–C antisymmetrically"}, {"frequency_cm-1": 1661, "symmetry": "Ag", "relative_intensity": null, "raman_active": true, "kinetic_energy": "C 89%", "motion": "stretches C–C antisymmetrically"}, {"frequency_cm-1": 1661, "symmetry": "Au", "relative_intensity": 6, "raman_active": false, "kinetic_energy": "C 89%", "motion": "stretches C–C antisymmetrically"}, {"frequency_cm-1": 3124, "symmetry": "Au", "relative_intensity": 1, "raman_active": false, "kinetic_energy": "H 92%", "motion": "stretches C–H"}, {"frequency_cm-1": 3126, "symmetry": "Ag", "relative_intensity": null, "raman_active": true, "kinetic_energy": "H 92%", "motion": "stretches C–H"}, {"frequency_cm-1": 3145, "symmetry": "Ag", "relative_intensity": null, "raman_active": true, "kinetic_energy": "H 92%", "motion": "stretches C–H"}, {"frequency_cm-1": 3145, "symmetry": "Au", "relative_intensity": 2, "raman_active": false, "kinetic_energy": "H 92%", "motion": "stretches C–H"}, {"frequency_cm-1": 3165, "symmetry": "Ag", "relative_intensity": null, "raman_active": true, "kinetic_energy": "H 92%", "motion": "stretches C–H"}, {"frequency_cm-1": 3166, "symmetry": "Au", "relative_intensity": 2, "raman_active": false, "kinetic_energy": "H 92%", "motion": "stretches C–H"}, {"frequency_cm-1": 3186, "symmetry": "Au", "relative_intensity": 0, "raman_active": false, "kinetic_energy": "H 92%", "motion": "stretches C–H"}, {"frequency_cm-1": 3188, "symmetry": "Ag", "relative_intensity": null, "raman_active": true, "kinetic_energy": "H 92%", "motion": "stretches C–H"}, {"frequency_cm-1": 3195, "symmetry": "Au", "relative_intensity": 0, "raman_active": false, "kinetic_energy": "H 92%", "motion": "stretches C–H"}, {"frequency_cm-1": 3195, "symmetry": "Ag", "relative_intensity": null, "raman_active": true, "kinetic_energy": "H 92%", "motion": "stretches C–H"}, {"frequency_cm-1": 3199, "symmetry": "Au", "relative_intensity": 9, "raman_active": false, "kinetic_energy": "H 91%", "motion": "stretches C–H"}, {"frequency_cm-1": 3201, "symmetry": "Ag", "relative_intensity": null, "raman_active": true, "kinetic_energy": "H 91%", "motion": "stretches C–H"}]}, "structure": {"cell": {"a": 4.914, "b": 7.838, "c": 9.495, "alpha": 69.05, "beta": 79.76, "gamma": 74.23}, "sites": [["N", "2i", 0.0412, 0.8127, 0.8503], ["H", "2i", 0.0746, 0.5218, 0.5915], ["H", "2i", 0.136, 0.7397, 0.3512], ["H", "2i", 0.2514, 0.5176, 0.1716], ["H", "2i", 0.2754, 0.3137, 0.0172], ["H", "2i", 0.3557, 0.9262, 0.7035], ["H", "2i", 0.3944, 0.1827, 0.5214], ["Mn", "1a", 0, 0, 0], ["C", "2i", 0.059, 0.607, 0.6619], ["C", "2i", 0.1216, 0.415, 0.2068], ["C", "2i", 0.1286, 0.3068, 0.1175], ["C", "2i", 0.2203, 0.8297, 0.7248], ["C", "2i", 0.2317, 0.7355, 0.623], ["C", "2i", 0.3385, 0.7696, 0.3529], ["C", "2i", 0.4111, 0.7751, 0.4806], ["C", "2i", 0.5027, 0.8167, 0.2027], ["O", "2i", 0.2487, 0.1601, 0.8092], ["O", "2i", 0.3783, 0.8282, 0.0924]], "relaxed_in": "r²SCAN+rVV10", "starting_structure": "a measured one from the Crystallography Open Database"}, "ground_state": {"method": "r²SCAN+rVV10", "program": "dft", "energy_above_hull_meV_per_atom": 219, "magnetic_order": "antiferromagnetic"}, "notes_on_the_results": {"notes": ["The Born charges, as means over directions and each element's atoms, are −0.65 for N, 0.12 for H, 2.66 for Mn, 0.23 for C and −1.62 for O. A line's dipole needn't follow from the mean Born charges, since their principal values run from −1.00 to −0.43 for N, from −0.10 to 0.42 for H, from −1.02 to 3.07 for C and from −2.79 to −0.76 for O.", "The remaining notes are on the crystal's structure and ground state.", "Its volume ends 5% smaller than in the measured structure from which it began. The calculation leaves out thermal and zero-point expansion."]}, "run_times": {"this_property": ["r²SCAN+rVV10 finite-difference Γ-point phonons with their ground state (70 atoms, 36 k-points, spin-polarised): 66 min on 16 vCPUs (AMD EPYC).", "r²SCAN+rVV10 single point with Berry-phase polarisation, 106 runs (70 atoms, 80 k-points, spin-polarised): 36 s to 2.5 min each on 16 vCPUs (AMD EPYC), summing to 3.4 h.", "HSE06 single point (70 atoms, 18 k-points, spin-polarised): 78 s on 16 vCPUs (AMD EPYC).", "HSE06 DFPT permittivity and Born charges with their ground state (70 atoms, 18 k-points, further k-points of its own for the field's response, spin-polarised): 14 min on 32 vCPUs (AMD EPYC).", "Together these used 79 vCPU-hours."]}}